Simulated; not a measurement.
{"formula": "PrSbTe", "space_group": "P4/nmm", "property": "Bader charges", "method": {"name": "r²SCAN+rVV10, with Bader's analysis of the density", "program": "our DFT code", "known_error": "In our tests on ten compounds of lanthanides with 4f in the core, our DFT code's charge on the lanthanide was 0.03 to 0.08 e higher than VASP's, and no other element's differed by more."}, "notes": ["A Bader charge is not an oxidation state: in a salt it's usually smaller, and in an alloy it also counts how the atoms share the space.", "Our own script averages the atoms' charges, and gives any maximum of the density on a bond between two like atoms of a non-metal or metalloid to those atoms.", "Electrons between the atoms, as in an electride, count as an atom's unless the density has a maximum there.", "The values leave out spin–orbit coupling.", "The remaining notes are on the crystal's structure and ground state.", "Pr is calculated as trivalent, with its 4f electrons held in the core, so their moment and levels are left out. Its PAW file is pslibrary's, regenerated with an added f projector that was set by agreement with VASP.", "The ground state's values with spin–orbit coupling are our DFT code's without it, plus the changes that VASP finds in r²SCAN, since our DFT code can't add it with our PAW files that hold 4f electrons in the core."], "values": {"mean_charges_e": {"Pr": 1.65, "Sb": -0.52, "Te": -1.14}, "mean_basin_volumes_Å3": {"Pr": 21.2, "Sb": 31.4, "Te": 38.1}}, "structure": {"origin_choice": 2, "cell": {"a": 4.341, "c": 9.627}, "sites": [["Pr", "2c", 0.25, 0.25, 0.2758], ["Sb", "2a", 0.75, 0.25, 0], ["Te", "2c", 0.25, 0.25, 0.6233]], "relaxed_in": "r²SCAN+rVV10", "starting_structure": "a calculated one from the Materials Project"}, "ground_state": {"method": "r²SCAN+rVV10", "program": "our DFT code", "energy_above_hull_meV_per_atom": 0, "magnetic_order_without_4f_moments": "none"}, "run_times": {"this_property": ["Our DFT code, r²SCAN+rVV10 single point with Bader charges (6 atoms, 216 k-points): 12 s on 4 vCPUs (AMD EPYC)."]}}